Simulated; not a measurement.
{"formula": "Na4MgU3N8", "space_group": "R-3m", "property": "effective masses", "method": {"name": "r²SCAN without spin–orbit coupling or phonons, as the bare bands' conductivity masses, averaged over each edge's carriers at 300 K", "program": "The DFT code and BoltzTraP2 26.3.1"}, "notes": ["A carrier's mass is the harmonic mean over directions.", "The distance to the next band is the least at one k-point, among the states within 0.1 eV of the edge.", "A density-of-states mass gives the effective density of states at 300 K, and can lie under the conductivity mass where a band isn't parabolic.", "The calculated cell is nearly 4 copies of a smaller one. That folds the bands, so the next band can be the same one, brought from another wavevector.", "In reality an actinide's 5f bands are much changed by spin–orbit coupling and by correlation, which are left out, so the figures for any edge that is made of them are only a rough guide.", "The remaining notes are on the crystal's structure and ground state.", "In our tests against measurement, r²SCAN bound U₂N₃ too strongly, by 0.12 to 0.15 eV per atom, though it had UN's formation energy right.", "The gap in r²SCAN is typically 20 to 30% too narrow, by our tests.", "With spin–orbit coupling a gap in r²SCAN is usually too narrow, so it needn't be nearer the real one than the gap without."], "caution": "Some of these results are doubtful; see the notes after them.", "values": {"electron_mass_mₑ": 4.2, "electron_masses_by_direction_mₑ": {"in the ab plane": 3.6, "along c": 6.6}, "electron_density_of_states_mass_mₑ": 3.7, "effective_density_of_conduction_states_at_300_K_per_cm3": 1.8e+20, "distance_to_the_next_conduction_band_eV": 0.25, "hole_mass_mₑ": 5.8, "hole_masses_by_direction_mₑ": {"in the ab plane": 4.1, "along c": 33}, "hole_density_of_states_mass_mₑ": 15, "effective_density_of_valence_states_at_300_K_per_cm3": 1.4e+21, "distance_to_the_next_valence_band_eV": 0.0}, "structure": {"cell": {"a": 6.846, "c": 16.706}, "sites": [["Na", "3a", 0, 0, 0], ["Na", "9e", 0.5, 0, 0], ["Mg", "3b", 0, 0, 0.5], ["U", "9d", 0.5, 0, 0.5], ["N", "6c", 0, 0, 0.2303], ["N", "18h", 0.1546, 0.8454, 0.1054]], "relaxed_in": "r²SCAN", "starting_structure": "a calculated one from the Alexandria database"}, "ground_state": {"method": "r²SCAN", "program": "dft", "energy_above_hull_meV_per_atom": 0, "magnetic_order": "none"}, "notes_on_the_results": {"on_the_method": {"known_error": "We have no test on bands as narrow as its electrons' and holes', whose masses depend strongly on the functional, and whose real carriers often hop as small polarons."}}, "run_times": {"this_property": ["r²SCAN single point with band energies (16 atoms, 50 k-points, bands at 32 k-points): 20 s on 4 vCPUs (Intel Xeon).", "r²SCAN single point with band energies, 4 runs (16 atoms, 50 k-points): from 5 s (bands at 93 k-points) to 27 s (bands at 320 k-points) on 16 vCPUs, summing to 74 s.", "BoltzTraP2, band interpolation and Boltzmann transport (16 atoms, 7 bands, 282 irreducible k-points): 6 s on 4 vCPUs (AMD EPYC).", "Together these used 21 vCPU-minutes."]}}